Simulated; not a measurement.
{"formula": "Ni3VSb2(PO4)6", "space_group": "R3", "property": "orbital make-up of the electronic states", "method": {"name": "r²SCAN+U (U = 2.4 eV on Ni and 1 eV on V), with Löwdin's projections of the states", "program": "our DFT code", "known_error": "In our tests on eleven compounds of Cr to Ni, VASP's U, which acts on other orbitals than our DFT code's, gave the d states 1 to 9 points more of the valence edge, in one made the lowest empty state another band's, and moved the d states' centre up by up to 0.4 eV and the anion's p down by up to 0.6 in the five where those were compared, while another choice of orbitals often changes a share by 10 to 60% of itself."}, "notes": ["Our DFT code projects the states on free atoms' orbitals, made orthogonal by Löwdin's method, and our own script averages over energy, so counts and shares are approximate.", "A shell's centre is the mean energy of the middle 80% of its filled states, over all its element's atoms, and its marks are the means around their 10% and 90% points. Its count includes its share of the bonds, so a formally empty shell has one too.", "What a shell has below the lowest energy that is counted, as in the 2s bands of N, O and F, is left out, so its count can be short.", "Energies are from the valence-band top, and states are counted down to −12 eV, or −17 for Sb 5s. A shell may have gaps between its marks, so its centre is a mean and needn't be a level. Weight in a distant band can pull a mark far out, and the centre too.", "The U lowers the filled states of the shell that it acts on and raises the empty ones, so these figures depend on its size.", "The shares of the highest filled and the lowest empty state are means over any states that are degenerate with them. Those within 0.3 eV can differ, since a flatter band nearby can outweigh that state.", "The rest of the states lies in shells that aren't named, such as most elements' outer s, or in no orbital, as between the atoms. Most metals' empty p shells aren't projected on, so their neighbours' counts and shares take in part of that weight.", "These states are calculated without spin–orbit coupling, which would split Sb 5p.", "The remaining notes are on the crystal's structure and ground state.", "In our tests on oxides of divalent Mn or Ni, the gap in r²SCAN with a U was mostly too narrow, by up to 1.8 eV.", "r²SCAN+U can choose the wrong magnetic order, or give one to a crystal that really has none."], "values": {"filled_shells": {"Ni 3d": {"electrons_per_atom": 8.2, "centre_eV": -2.5, "lower_mark_eV": -5.4, "upper_mark_eV": -0.7}, "V 3d": {"electrons_per_atom": 2.9, "centre_eV": -4.89, "lower_mark_eV": -8.5, "upper_mark_eV": -1.5}, "Sb 5s": {"electrons_per_atom": 1.6, "centre_eV": -6.86, "lower_mark_eV": -11.2, "upper_mark_eV": -0.7}, "Sb 5p": {"electrons_per_atom": 1.3, "centre_eV": -5.39, "lower_mark_eV": -8.9, "upper_mark_eV": -2.0}, "P 3p": {"electrons_per_atom": 1.0, "centre_eV": -5.63, "lower_mark_eV": -7.8, "upper_mark_eV": -2.5}, "O 2p": {"electrons_per_atom": 5.0, "centre_eV": -3.62, "lower_mark_eV": -7.5, "upper_mark_eV": -1.0}}, "shares_within_0.3_eV_of_the_valence_band_top_percent": {"O 2p": 62, "Sb 5s": 26, "Ni 3d": 5, "P 3p": 1, "the rest": 6}, "shares_within_0.3_eV_of_the_conduction_band_bottom_percent": {"O 2p": 60, "Sb 5s": 28, "Ni 3d": 3, "P 3p": 1, "V 3d": 1, "the rest": 7}, "shares_of_the_highest_filled_state_percent": {"O 2p": 62, "Sb 5s": 25, "Ni 3d": 6, "P 3p": 1, "the rest": 6}, "shares_of_the_lowest_empty_state_percent": {"O 2p": 57, "Sb 5s": 30, "Ni 3d": 2, "P 3p": 1, "V 3d": 1, "the rest": 9}}, "structure": {"cell": {"a": 8.561, "c": 21.573}, "sites": [["Ni", "3a", 0, 0, 0], ["Ni", "3a", 0, 0, 0.1989], ["Ni", "3a", 0, 0, 0.4937], ["V", "3a", 0, 0, 0.7036], ["Sb", "3a", 0, 0, 0.3513], ["Sb", "3a", 0, 0, 0.8667], ["P", "9b", 0.0384, 0.6653, 0.7599], ["P", "9b", 0.0486, 0.3778, 0.2635], ["O", "9b", -0.0097, 0.1982, 0.5366], ["O", "9b", 0.0085, 0.1858, 0.6541], ["O", "9b", 0.0139, 0.836, 0.7539], ["O", "9b", 0.0281, 0.811, 0.035], ["O", "9b", 0.0249, 0.1871, 0.2731], ["O", "9b", 0.1344, 0.6874, 0.8203], ["O", "9b", 0.1591, 0.6619, 0.0926], ["O", "9b", 0.1681, 0.4799, 0.5962]], "relaxed_in": "r²SCAN+U (U = 2.4 eV on Ni and 1 eV on V)", "starting_structure": "a calculated one from the Materials Project"}, "ground_state": {"method": "r²SCAN+U", "program": "our DFT code", "energy_above_hull_meV_per_atom": 122, "magnetic_order": "antiferromagnetic"}, "run_times": {"this_property": ["Our DFT code, r²SCAN+U single point with density of states (72 atoms, 4×4×4 k-mesh, 8×8×8 k-mesh for the density of states, spin-polarised): 13 min on 16 vCPUs (AMD EPYC)."]}}